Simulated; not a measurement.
{"property": "core-level binding energies and their shifts (XPS)", "surface": "α-cristobalite SiO₂(101) with 4.9 single silanols per nm²", "species": "BuSH (butanethiol), adsorbed whole. No atom of it is within bonding distance of the surface. It accepts 1 hydrogen bond.", "structure_from": "r²SCAN+rVV10 in our DFT code relaxed it, after a search with a learned potential. It's the lowest structure found in which the adsorbate stays whole, and its reactions, which may lead lower, weren't searched for. In that functional it lies at -0.72 eV from the clean slab and the free adsorbate.", "series": ["Core levels after adsorption of H2S and the thiols, RSH, on α-cristobalite SiO₂(101) with 4.9 single silanols per nm², changing the group R", "Core levels after adsorption of butyl compounds, BuX, on α-cristobalite SiO₂(101) with 4.9 single silanols per nm², changing the head group X", "Core levels after adsorption of BuSH on hydroxylated crystalline oxides, changing the oxide", "Core levels after adsorption of BuSH on hydroxylated SiO₂, changing its form and face", "Core levels after adsorption of BuSH on the metals, nitrides and oxides that meet in selective deposition, changing the surface"], "slab": "The slab was cut from the bulk crystal, with two sheets of tetrahedra. Its lowest layers are held at the bulk's places, and their cut bonds are capped with H. Its top was annealed with the learned potential PET-MAD-S 1.6, and r²SCAN+rVV10 then chose among several forms. Here its cell has 64 O, 32 Si, 26 H, 4 C and S in all, on 1.63 nm², which makes 0.61 of the added species per nm².", "definition": "A binding energy is the energy that takes one electron out of that atom's core shell, with the other electrons relaxed and the nuclei held, as in the main line of an X-ray photoelectron spectrum (XPS). It counts from the clean face's vacuum level, with the substrate's own lines held where they are on the clean face, as spectra are aligned in practice. A measured spectrum counts from the sample's Fermi level, and so lies several eV lower, so it's the distances between the lines here, the substrate's included, that compare with one. A shift is this line less the other, so that a positive one is a higher binding energy. Its initial-state part is the change in the depth of the shell's Kohn–Sham level without a hole, and its final-state part is the rest, which is negative where the hole is better screened. Satellites, multiplets and vibrations are left out.", "method": "Plane-wave PAW DFT in VASP 6.6.1, in r²SCAN, HSE06 and PBEsol, all on that one structure, with a cutoff of 450 eV, real-space projectors, Gaussian smearing of 0.05 eV, the Γ point, and the Coulomb kernel cut off across the vacuum. The PAW files are O, Si_GW, H, C and S_GW. Each energy is the difference of two self-consistent total energies, with and without the hole (ΔSCF). The hole is spherical and has no spin, and the rest of the core is frozen. The runs have no spin. The electron leaves the slab. Our own classical correction turns the thin slab, with a hole in every cell, into a thick solid with one hole. It treats the hole as a charge in a layered dielectric (after Komsa and Pasquarello, Phys. Rev. Lett. 110, 095505, 2013), whose permittivity is the slab's own answer to a field in r²SCAN. With a hole the bands' fillings are held, with few or no empty bands, so VASP's warnings of too few bands and of their order are expected. The energy is minimised until a step gains under 3 meV, or for at most 16 steps (twice, if those still gain over 30), in PBEsol from the ground state's orbitals, and then in each other functional from the last one's. That aims at the state which grows out of the ground state, though where the hole pulls an empty level down, electrons can drift into it. Charges are Bader's, from critic2, and count the hole's own. They're only a rough guide to a shift, since a hole makes its atom's basin swell, and the border between two atoms of one element moves easily. So a species' gain of Bader electrons overstates what the hole draws from the slab, most of all where its atom is bonded to the surface. A bond here is a distance within about 0.4 Å of the sum of two covalent radii.", "scale": "The calculation gives only differences, so each functional is made to match one measured line of each element, which no shift depends on: S 2p3/2 at 170.2 eV in H2S gas (as given by Jolly, 1980); C 1s at 290.84 eV in CH4 gas (as given by Wang and Chong, 2025); O 1s at 539.9 eV in H2O gas (as given by Ozaki et al., 2016); Si 2p3/2 at 107.1 eV in SiH4 gas (our estimate from the 107.3 eV that Ozaki et al., 2016 give for Si 2p, which we take for the doublet's centre).", "known_errors": "Our lab check was on OH, water and small molecules on oxides, half of them on TiO₂. r²SCAN missed 14 measured shifts between two lines of one element in one sample by 0.30 eV on average, or 11% of their mean size (HSE06 by 0.31 eV and PBEsol by 0.29 eV), and by 1.1 at most, and had the right sign in 14 of the 14 of 0.2 eV or more. It missed 4 distances between lines of unlike elements by 0.34 eV on average, or 0.16% (HSE06 by 0.26 eV and PBEsol by 0.53 eV), and by 0.5 at most. That met our own marks. It had no case like this one, with such a species on this sort of substrate, so these values' errors may be larger. On the molecules by which we chose the PAW files, r²SCAN's shifts differed on average from those of all-electron PySCF, whose whole core relaxes, by 0.29 eV for S (6%; 6 molecules; 0.05 eV in the final-state part alone), 0.05 eV for C (1%; 10 molecules; 0.03 eV in the final-state part alone), 0.03 eV for O (2%; 8 molecules; 0.05 eV in the final-state part alone) and 0.18 eV for Si (7%; 6 molecules; 0.11 eV in the final-state part alone). In tests on a few insulators and semiconductors, a line moved by 0.03 eV on average and 0.16 at most with the holes twice as far apart, at the same coverage (21 holes, in PBEsol); by 0.03 eV on average and 0.10 at most with a thicker slab (9 holes, in PBEsol); by 0.01 eV on average and 0.08 at most with a finer k-mesh (15 holes, in PBEsol); by 0.03 eV on average and 0.13 at most with a cutoff of 600 eV and exact projectors (9 holes, in r²SCAN). Between our thin slabs of one compound, the distance of the substrate's own lines from each other varies by up to about 0.4 eV (0.7 in SrTiO₃). No shift of a surface species from a free molecule was checked against measurements, and such a one also has the error of the face's vacuum level. The lines are for this coverage, and include the field of the species in the other cells. In three PBEsol tests outside metals, a quarter of the coverage moved a line by 0.14 to 0.37 eV, or 14 to 27% of the species' change to the vacuum level. A line also depends on its structure: bonds 0.02 Å shorter moved one molecule's Hf 4f by 0.22 eV.", "substrate": {"about": "Its own lines are of a hole on one atom near the clean slab's middle, which is only 4 Å under its outermost atoms, moved by their initial-state shifts to the mean of that element's atoms there.", "binding_energy_eV": {"Si 2p3/2": {"r²SCAN": 108.64, "HSE06": 108.69, "PBEsol": 108.4}, "O 1s": {"r²SCAN": 537.97, "HSE06": 537.95, "PBEsol": 537.94}}, "electronic_permittivity_in_the_slab's_middle_in_r²SCAN": 2.2, "change_of_the_vacuum_level_from_the_clean_face's_in_r²SCAN_eV": -0.29}, "lines": [{"line": "S 2p3/2", "atom": "S1", "which_is": "S in BuSH (which has no bond to the surface), bonded to H and C", "atoms_like_it_with_itself": 1, "bond_lengths_ang": {"H": [1.34], "C": [1.83]}, "hydrogen_bonds": ["accepted from O, 2.47 Å from the H"], "height_over_the_clean_face's_outermost_heavy_atom_ang": 1.2, "binding_energy_eV": {"r²SCAN": 169.01, "HSE06": 169.03, "PBEsol": 169.0}, "shifts": [{"from": "free BuSH's S bonded to H and C", "eV": {"r²SCAN": -0.03, "HSE06": -0.04, "PBEsol": -0.08}, "initial-state_part_in_r²SCAN_eV": 0.92, "final-state_part_in_r²SCAN_eV": -0.95}], "in_r²SCAN": {"bader_charge_without_and_with_the_hole_e": [-0.06, -0.06], "species'_gain_of_bader_electrons_with_the_hole": 0.11, "correction_for_the_hole's_images_already_included_eV": 2.18}}, {"line": "C 1s", "atom": "C2", "which_is": "C in BuSH (which has no bond to the surface), bonded to 2 H, C and S", "atoms_like_it_with_itself": 1, "bond_lengths_ang": {"H": [1.09, 1.09], "C": [1.52], "S": [1.83]}, "height_over_the_clean_face's_outermost_heavy_atom_ang": 1.9, "binding_energy_eV": {"r²SCAN": 291.0, "HSE06": 291.02, "PBEsol": 290.99}, "shifts": [{"from": "free BuSH's C bonded to 2 H, C and S", "eV": {"r²SCAN": -0.29, "HSE06": -0.29, "PBEsol": -0.34}, "initial-state_part_in_r²SCAN_eV": 0.45, "final-state_part_in_r²SCAN_eV": -0.74}], "in_r²SCAN": {"bader_charge_without_and_with_the_hole_e": [-0.11, -1.08], "species'_gain_of_bader_electrons_with_the_hole": 0.08, "correction_for_the_hole's_images_already_included_eV": 2.23}}, {"line": "C 1s", "atom": "C3", "which_is": "C in BuSH (which has no bond to the surface), bonded to 3 H and C", "atoms_like_it_with_itself": 1, "bond_lengths_ang": {"H": [1.09, 1.09, 1.09], "C": [1.53]}, "height_over_the_clean_face's_outermost_heavy_atom_ang": 1.5, "binding_energy_eV": {"r²SCAN": 289.94, "HSE06": 289.94, "PBEsol": 289.91}, "shifts": [{"from": "free BuSH's C bonded to 3 H and C", "eV": {"r²SCAN": -0.7, "HSE06": -0.71, "PBEsol": -0.76}, "initial-state_part_in_r²SCAN_eV": 0.05, "final-state_part_in_r²SCAN_eV": -0.75}], "in_r²SCAN": {"bader_charge_without_and_with_the_hole_e": [-0.01, -1.1], "species'_gain_of_bader_electrons_with_the_hole": 0.05, "correction_for_the_hole's_images_already_included_eV": 2.22}}, {"line": "C 1s", "atom": "C4", "which_is": "C in BuSH (which has no bond to the surface), bonded to 2 H and 2 C", "atoms_like_it_with_itself": 2, "bond_lengths_ang": {"H": [1.09, 1.1], "C": [1.53, 1.53]}, "height_over_the_clean_face's_outermost_heavy_atom_ang": 2.3, "binding_energy_eV": {"r²SCAN": 290.24, "HSE06": 290.25, "PBEsol": 290.25}, "shifts": [{"from": "free BuSH's C bonded to 2 H and 2 C (the mean of 2 such atoms, at 290.67 eV in r²SCAN)", "eV": {"r²SCAN": -0.43, "HSE06": -0.44, "PBEsol": -0.47}, "initial-state_part_in_r²SCAN_eV": 0.17, "final-state_part_in_r²SCAN_eV": -0.6}], "in_r²SCAN": {"bader_charge_without_and_with_the_hole_e": [0.01, -1.08], "species'_gain_of_bader_electrons_with_the_hole": 0.05, "range_of_the_like_atoms'_initial-state_shifts_from_this_one_eV": [0.0, 0.19], "correction_for_the_hole's_images_already_included_eV": 2.28}}], "agreement_of_the_functionals": {"shifts_whose_sign_they_agree_on": 3, "shifts_whose_sign_they_disagree_on": 0, "other_shifts_within_0.1_eV_of_zero_in_one_or_more": 1, "their_mean_span": "0.05 eV, or 14% of the shifts' mean size"}, "structure": {"about": "In Å, with z along the outward normal. The atoms with lines are numbered, and the rest of the species and the slab's nearest atoms follow.", "cell_ang": [[12.857, 0.0, 0.0], [-2.052, 12.692, 0.0], [0.0, 0.0, 22.0]], "atoms": ["S1 0.00 0.00 0.00", "C2 1.18 -1.19 0.74", "C3 3.53 -3.23 0.30", "C4 3.58 -1.92 1.08", "C 2.64 -0.84 0.53", "H 2.55 -3.70 0.35", "H 3.77 -3.07 -0.75", "H 4.26 -3.95 0.70", "H 4.60 -1.53 1.04", "H 3.36 -2.10 2.13", "H 2.86 0.12 1.00", "H 2.84 -0.72 -0.54", "H 0.93 -1.18 1.81", "H 0.93 -2.17 0.36", "H 0.13 -0.41 -1.27", "H 1.53 1.77 -0.80", "O 0.06 -3.91 -1.18", "O 1.63 -2.17 -2.51", "O 0.42 1.16 -3.39", "O 2.77 0.19 -3.02", "O -0.94 -2.28 -2.95", "O 4.14 -1.97 -3.25", "O 5.81 -0.93 -1.48", "H 0.31 -4.84 -1.11", "O -2.06 1.09 -2.50", "H -2.83 -0.71 -0.52", "Si 2.67 -1.36 -3.46", "H 6.69 -0.90 -1.09", "Si 0.36 -3.17 -2.61", "Si 1.92 1.58 -2.97", "O 5.37 -5.29 -2.50", "O 2.00 2.26 -1.50", "Si 5.68 -1.59 -2.97", "Si -1.04 1.84 -3.51", "O 2.78 -5.44 -2.96", "H 5.31 1.71 -1.01"]}, "run_times": ["the ground state of a slab in VASP, in PBEsol and then r²SCAN and then HSE06, with its answer to a field (127 atoms): 1,835 s on 16 vCPUs (Intel Xeon).", "a core hole of a slab in VASP, in PBEsol and then r²SCAN and then HSE06, 4 runs (127 atoms): 582 to 806 s each on 16 vCPUs (AMD EPYC, Intel Xeon)."]}